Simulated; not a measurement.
{"formula": "ErNi4B", "space_group": "P6/mmm", "property": "surface energy and work function", "of": {"face": "(1 0 -1 0)", "terminations": ["Er2Ni2, with NiB at 1.42 Å beneath it as cut", "NiB, with 4 Ni at 0.71 Å beneath it as cut"]}, "method": {"name": "r²SCAN on a slab", "program": "our DFT code", "known_error": "In our r²SCAN tests, work functions were 0.2 eV too low on average and up to 0.7 (37 faces of 16 crystals), and five elements' mean surface energies within 21% of measurement; compounds' are untested."}, "notes": ["The slab has no spin, so any moment that Ni would take up at the face is left out.", "The surface stress is rough: in our test on one face of a metal, it went from 0.8 to 1.9 N/m with the mesh and the thickness.", "The cut breaks 32.6 Er–Ni (2.83 to 3.17 Å), 20.8 Ni–Ni (2.45 to 2.83 Å), 8.9 Er–B (2.83 Å) and 5.9 Ni–B (2.02 Å) bonds per nm², for the two new faces together.", "The slab's two sides differ, so its energy and stress are their means, and any pair of numbers is in the order of the terminations.", "The slab is bare and stoichiometric. A learned potential (PET-OMat) chose its cut and starting positions, from which r²SCAN relaxed it, with its middle held. A reconstruction may have been missed, and no other thickness was tried.", "The remaining notes are on the crystal's structure and ground state.", "Er is calculated as trivalent, with its 4f electrons held in the core, so their moment and levels are left out. Its PAW file is pslibrary's, regenerated with an added f projector that was set by agreement with VASP."], "values": {"mean_surface_energy_J_per_m2": 2.23, "work_function_eV": [3.95, 5.21], "mean_tensile_surface_stress_averaged_over_directions_N_per_m": 1.5, "outer_atoms_move_out_from_slab_middle_A": [{"Er": {"least": -0.28, "greatest": 0.01}, "Ni": -0.01}, {"Ni": -0.39, "B": -0.12}]}, "structure": {"cell": {"a": 4.905, "c": 6.877}, "sites": [["Er", "1a", 0, 0, 0], ["Er", "1b", 0, 0, 0.5], ["Ni", "2c", "1/3", "2/3", 0], ["Ni", "6i", 0.5, 0, 0.2911], ["B", "2d", "1/3", "2/3", 0.5]], "relaxed_in": "r²SCAN", "starting_structure": "a calculated one from the Materials Project", "slab": {"atoms": 36, "thickness_A": 12.7, "surface_cell": {"a": 4.9, "b": 6.88, "gamma": 90.0}}}, "ground_state": {"method": "r²SCAN", "program": "our DFT code", "energy_above_hull_meV_per_atom": 0, "magnetic_order_without_4f_moments": "none"}, "run_times": {"this_property": ["The learned potential PET-OMat, first guess at the structure, which DFT may not use (12 atoms): 15 s on 4 vCPUs (AMD EPYC).", "The learned potential PET-OMat, screening and relaxations of candidate slabs, 3 runs (at most 112 atoms): from 48 s (1 face) to 2.0 min (12 faces) on 16 vCPUs (AMD EPYC), summing to 4.4 min.", "Our DFT code, r²SCAN relaxation in a fixed cell, 4 runs (cell with vacuum): from 22 s (24 atoms, 64 k-points, 4 steps) to 2.4 min (72 atoms, 20 k-points, 5 steps) on 16 vCPUs, summing to 5.5 min.", "Our DFT code, r²SCAN single point, 6 runs: from 23 s (24 atoms, 144 k-points, cell with vacuum) to 3.4 min (72 atoms, 42 k-points, cell with vacuum) on 16 vCPUs (Intel Xeon), summing to 14 min.", "Our DFT code, r²SCAN single point, 2 runs (12 atoms): 56 s (1,440 k-points) and 4.4 min (1,512 k-points) on 4 vCPUs (Intel Xeon).", "Together these used 6.6 vCPU-hours.", "These runs were for 4 cuts of its faces together."]}}